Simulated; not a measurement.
{"formula": "Sr2AlSi", "space_group": "P2_1/m", "property": "plasma frequency and Fermi velocity", "method": {"name": "r²SCAN", "program": "The DFT code and BoltzTraP2 26.3.1", "known_error": "In our tests on 28 metals, its plasma frequencies missed the measured ones by 13% in the median and were mostly too high, most of all in the magnets Fe and FeSn, at 1.7 and 2.6 times the measured."}, "notes": ["BoltzTraP2 interpolated the bands from 248 irreducible k-points. The sums over the Fermi surface are at 300 K, without spin–orbit coupling. The plasma frequency is Drude's, unscreened. All electrons are taken to have one mean free path λ, which isn't calculated. Correlations that make electrons heavier are left out."], "values": {"plasma_frequency_eV": 2.08, "rms_fermi_velocity_1e5_m_per_s": 3.06, "resistivity_times_mean_free_path_1e-16_ohm_m2": 37.6, "lowest_plasma_frequency_eV": 1.35, "highest_plasma_frequency_eV": 2.41, "resistivity_times_mean_free_path_along_best_axis_1e-16_ohm_m2": 29.5, "resistivity_times_mean_free_path_along_worst_axis_1e-16_ohm_m2": 72.0}, "structure": {"cell": {"a": 6.429, "b": 4.249, "c": 9.37, "beta": 107.19}, "sites": [["Sr", "2e", 0.2043, 0.25, 0.4253], ["Sr", "2e", 0.7176, 0.25, 0.9329], ["Al", "2e", 0.6581, 0.25, 0.2782], ["Si", "2e", 0.1577, 0.25, 0.7823]], "relaxed_in": "r²SCAN", "starting_structure": "a calculated one from the Alexandria database"}, "ground_state": {"method": "r²SCAN", "program": "dft", "energy_above_hull_meV_per_atom": 33, "magnetic_order": "none"}, "notes_on_the_results": {"notes": ["The plasma frequency is 2.41 eV at 18° from the normal to the ab plane, 2.32 along b and 1.35 at 18° from a, with a root mean square of 2.08. On their own k-mesh, these sums have 0.54 states per eV and atom at the Fermi level.", "The resistivity times λ is 29.5 × 10⁻¹⁶ Ω m² at 17° from the normal to the ab plane, 31.2 along b and 72.0 at 17° from a, with a harmonic mean of 37.6.", "The remaining notes are on the crystal's structure and ground state.", "Another structure of this formula, one built by analogy with a form of Sr₂GaSi, in space group Amm2, lies 12 meV per atom below the crystal."]}, "run_times": {"this_property": ["r²SCAN single point with band energies, 3 runs (8 atoms, 192 k-points): from 8 s (bands at 92 k-points) to 11 s (bands at 248 k-points) on 16 vCPUs (AMD EPYC), summing to 29 s.", "BoltzTraP2, band interpolation and Boltzmann transport, 2 runs (8 atoms, 4 bands): 2 s (92 irreducible k-points) and 3 s (248 irreducible k-points) on 4 vCPUs (AMD EPYC).", "Together these used 8.1 vCPU-minutes."]}}